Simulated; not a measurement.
{"property": "core-level binding energies and their shifts (XPS)", "surface": "Ru(0001), with a quarter layer of O in hcp hollows (2×2)", "species": "MeSO3H (methanesulfonic acid), adsorbed whole. 1 of its O is bonded to 1 Ru of the surface. It donates 1 hydrogen bond.", "structure_from": "r²SCAN+rVV10 in our DFT code relaxed it, after a search with a learned potential. It's the lowest structure found in which the adsorbate stays whole, but the search also met a lower product of a reaction. In that functional it lies at -1.41 eV from the clean slab and the free adsorbate.", "series": ["Core levels after adsorption of MeSO3H on metals with adsorbed O, changing the metal, with its usual cover of O", "Core levels after adsorption of MeSO3H on the metals, nitrides and oxides that meet in selective deposition, changing the surface", "Core levels after adsorption of MeSO3H on Ru(0001), changing how the surface is ended"], "slab": "The slab was cut from the bulk crystal, with 4 atomic layers. The lowest 2 are held at the bulk's places. Here its cell has 64 Ru, 7 O, C, S and 4 H in all, on 1.01 nm², which makes 0.99 of the added species per nm².", "definition": "A binding energy is the energy that takes one electron out of that atom's core shell, with the other electrons relaxed and the nuclei held, as in the main line of an X-ray photoelectron spectrum (XPS). It counts from the Fermi level. For a shift from a gas, the clean face's work function is added. A shift is this line less the other, so that a positive one is a higher binding energy. Its initial-state part is the change in the depth of the shell's Kohn–Sham level without a hole, and its final-state part is the rest, which is negative where the hole is better screened. Satellites, multiplets and vibrations are left out.", "method": "Plane-wave PAW DFT in VASP 6.6.1, in r²SCAN, RPBE and PBEsol, all on that one structure, with a cutoff of 450 eV, real-space projectors, Gaussian smearing of 0.15 eV, a shifted 3×3 mesh, and the Coulomb kernel cut off across the vacuum. The PAW files are Ru, O, C, S_GW and H. Each energy is the difference of two self-consistent total energies, with and without the hole (ΔSCF). The hole is spherical and has no spin, and the rest of the core is frozen. The runs have no spin. The electron goes to the Fermi level. Our own classical correction, for a charge and its mirror image with the calculated dipole, takes out the repulsion of the hole's periodic images. Charges are Bader's, from critic2, and count the hole's own. They're only a rough guide to a shift, since a hole makes its atom's basin swell, and the border between two atoms of one element moves easily. So a species' gain of Bader electrons overstates what the hole draws from the slab, most of all where its atom is bonded to the surface. A bond here is a distance within about 0.4 Å of the sum of two covalent radii.", "scale": "The calculation gives only differences, so each functional is made to match one measured line of each element, which no shift depends on: O 1s at 539.9 eV in H2O gas (as given by Ozaki et al., 2016); S 2p3/2 at 170.2 eV in H2S gas (as given by Jolly, 1980); C 1s at 290.84 eV in CH4 gas (as given by Wang and Chong, 2025); Ru 3d5/2 at 280 eV from the Fermi level in ruthenium (as given by the X-Ray Data Booklet).", "known_errors": "Our lab check was on faces of metals, clean and with atoms or small molecules. r²SCAN missed 19 measured shifts of the substrate's own top atoms by 0.07 eV on average, or 20% of their mean size (RPBE by 0.06 eV and PBEsol by 0.06 eV), and by 0.1 at most, and had the right sign in 15 of the 15 of 0.2 eV or more. It missed 34 binding energies by 0.20 eV on average, or 0.05% (RPBE by 0.26 eV and PBEsol by 0.27 eV), and by 0.7 at most. In a change of those from one species or surface to another it missed by 0.29 eV, or 23% of the changes' mean size. That met our own marks. It had no case like this one, with such a species on this sort of substrate, so these values' errors may be larger. On the molecules by which we chose the PAW files, r²SCAN's shifts differed on average from those of all-electron PySCF, whose whole core relaxes, by 0.03 eV for O (2%; 8 molecules; 0.05 eV in the final-state part alone), 0.29 eV for S (6%; 6 molecules; 0.05 eV in the final-state part alone), 0.05 eV for C (1%; 10 molecules; 0.03 eV in the final-state part alone) and 0.34 eV for Ru (5%; 3 molecules; 0.07 eV in the final-state part alone). In tests on Al, Cu or Ru, a line moved by 0.02 eV on average and 0.07 at most with the holes twice as far apart, at the same coverage (6 holes, in PBEsol); by 0.01 eV on average and 0.02 at most with a finer k-mesh (6 holes, in PBEsol); by 0.04 eV on average and 0.14 at most with a cutoff of 600 eV and exact projectors (6 holes, in r²SCAN). At the top of a tall species the holes' distance moved one by 0.11 eV. No thicker slab of a metal was tested. No shift of a surface species from a free molecule was checked against measurements, and such a one also has the error of the face's vacuum level. The lines are for this coverage, and include the field of the species in the other cells. In three PBEsol tests outside metals, a quarter of the coverage moved a line by 0.14 to 0.37 eV, or 14 to 27% of the species' change to the vacuum level. A line also depends on its structure: bonds 0.02 Å shorter moved one molecule's Hf 4f by 0.22 eV.", "substrate": {"about": "Its own lines are of a hole in a supercell of 96 atoms of the bulk crystal, at the slab's calculated lattice. The scales' crystals have lattices of their own, so even a pure metal's line can differ a little from the one that sets its scale.", "binding_energy_eV": {"Ru 3d5/2": {"r²SCAN": 279.99, "RPBE": 280.0, "PBEsol": 279.99}}, "clean_face's_work_function_eV": {"r²SCAN": 5.21, "RPBE": 5.02, "PBEsol": 5.3}, "work_function_with_the_species_in_r²SCAN_eV": 5.18}, "lines": [{"line": "O 1s", "atom": "O1", "which_is": "O in MeSO3H, bonded to S, and to Ru of the surface", "atoms_like_it_with_itself": 1, "bond_lengths_ang": {"S": [1.47], "surface Ru": [2.17]}, "height_over_the_clean_face's_outermost_heavy_atom_ang": 1.0, "binding_energy_eV": {"r²SCAN": 532.02, "RPBE": 531.97, "PBEsol": 532.03}, "shifts": [{"from": "free MeSO3H's O bonded to S", "eV": {"r²SCAN": -1.17, "RPBE": -1.29, "PBEsol": -1.14}, "initial-state_part_in_r²SCAN_eV": 1.36, "final-state_part_in_r²SCAN_eV": -2.53}], "in_r²SCAN": {"bader_charge_without_and_with_the_hole_e": [-1.34, -0.78], "species'_gain_of_bader_electrons_with_the_hole": 0.26, "correction_for_the_hole's_images_already_included_eV": -0.11}}, {"line": "S 2p3/2", "atom": "S2", "which_is": "S in MeSO3H, bonded to 3 O and C", "atoms_like_it_with_itself": 1, "bond_lengths_ang": {"O": [1.42, 1.47, 1.55], "C": [1.76]}, "height_over_the_clean_face's_outermost_heavy_atom_ang": 2.3, "binding_energy_eV": {"r²SCAN": 168.4, "RPBE": 168.16, "PBEsol": 167.98}, "shifts": [{"from": "free MeSO3H's S bonded to 3 O and C", "eV": {"r²SCAN": -1.25, "RPBE": -1.35, "PBEsol": -1.27}, "initial-state_part_in_r²SCAN_eV": 0.82, "final-state_part_in_r²SCAN_eV": -2.07}], "in_r²SCAN": {"bader_charge_without_and_with_the_hole_e": [3.17, 2.31], "species'_gain_of_bader_electrons_with_the_hole": 0.36, "correction_for_the_hole's_images_already_included_eV": -0.16}}, {"line": "C 1s", "atom": "C3", "which_is": "C in MeSO3H, bonded to 3 H and S", "atoms_like_it_with_itself": 1, "bond_lengths_ang": {"H": [1.09, 1.09, 1.09], "S": [1.76]}, "height_over_the_clean_face's_outermost_heavy_atom_ang": 2.5, "binding_energy_eV": {"r²SCAN": 285.39, "RPBE": 285.4, "PBEsol": 285.28}, "shifts": [{"from": "free MeSO3H's C bonded to 3 H and S", "eV": {"r²SCAN": -1.53, "RPBE": -1.59, "PBEsol": -1.52}, "initial-state_part_in_r²SCAN_eV": 0.36, "final-state_part_in_r²SCAN_eV": -1.89}], "in_r²SCAN": {"bader_charge_without_and_with_the_hole_e": [-0.19, -1.2], "species'_gain_of_bader_electrons_with_the_hole": 0.28, "correction_for_the_hole's_images_already_included_eV": -0.21}}, {"line": "O 1s", "atom": "O4", "which_is": "O in MeSO3H, bonded to H and S", "atoms_like_it_with_itself": 1, "bond_lengths_ang": {"H": [1.02], "S": [1.55]}, "hydrogen_bonds": ["donated to O, 1.52 Å from the H"], "height_over_the_clean_face's_outermost_heavy_atom_ang": 2.3, "binding_energy_eV": {"r²SCAN": 533.08, "RPBE": 533.02, "PBEsol": 532.98}, "shifts": [{"from": "free MeSO3H's O bonded to H and S", "eV": {"r²SCAN": -2.01, "RPBE": -2.08, "PBEsol": -1.97}, "initial-state_part_in_r²SCAN_eV": 0.18, "final-state_part_in_r²SCAN_eV": -2.19}], "in_r²SCAN": {"bader_charge_without_and_with_the_hole_e": [-1.32, -0.78], "species'_gain_of_bader_electrons_with_the_hole": 0.3, "correction_for_the_hole's_images_already_included_eV": -0.16}}, {"line": "O 1s", "atom": "O5", "which_is": "O in MeSO3H, bonded to S", "atoms_like_it_with_itself": 1, "bond_lengths_ang": {"S": [1.42]}, "height_over_the_clean_face's_outermost_heavy_atom_ang": 3.4, "binding_energy_eV": {"r²SCAN": 532.0, "RPBE": 532.01, "PBEsol": 531.99}, "shifts": [{"from": "free MeSO3H's O bonded to S (the one at 538.48 eV in r²SCAN, 1.43 Å from its heavy neighbour)", "eV": {"r²SCAN": -1.27, "RPBE": -1.34, "PBEsol": -1.28}, "initial-state_part_in_r²SCAN_eV": 0.48, "final-state_part_in_r²SCAN_eV": -1.75}], "in_r²SCAN": {"bader_charge_without_and_with_the_hole_e": [-1.3, -0.74], "species'_gain_of_bader_electrons_with_the_hole": 0.29, "correction_for_the_hole's_images_already_included_eV": -0.28}}, {"line": "Ru 3d5/2", "atom": "Ru6", "which_is": "surface Ru bonded to 9 Ru, and to O of the species", "atoms_like_it_with_itself": 1, "bond_lengths_ang": {"Ru": "2.57 to 2.72", "species O": [2.17]}, "height_over_the_clean_face's_outermost_heavy_atom_ang": -1.2, "binding_energy_eV": {"r²SCAN": 279.72, "RPBE": 279.73, "PBEsol": 279.77}, "shifts": [{"from": "the substrate's own line", "eV": {"r²SCAN": -0.28, "RPBE": -0.26, "PBEsol": -0.22}, "initial-state_part_in_r²SCAN_eV": -0.22, "final-state_part_in_r²SCAN_eV": -0.06}], "in_r²SCAN": {"bader_charge_without_and_with_the_hole_e": [0.17, -0.12], "correction_for_the_hole's_images_already_included_eV": 0.0}}], "agreement_of_the_functionals": {"shifts_whose_sign_they_agree_on": 6, "shifts_whose_sign_they_disagree_on": 0, "their_mean_span": "0.09 eV, or 7% of the shifts' mean size"}, "clean_face's_top_atoms'_binding_energies_in_r²SCAN_eV": ["O bonded to 3 Ru, 0.0 Å deep: 530.12", "Ru bonded to O and 9 Ru, 1.1 Å deep: 280.10", "Ru bonded to 9 Ru, 1.2 Å deep: 279.49", "Ru bonded to 12 Ru, 3.2 Å deep: 280.20"], "structure": {"about": "In Å, with z along the outward normal. The atoms with lines are numbered, and the rest of the species and the slab's nearest atoms follow.", "cell_ang": [[10.788, 0.0, 0.0], [-5.394, 9.343, 0.0], [0.0, 0.0, 21.0]], "atoms": ["O1 0.00 0.00 0.00", "S2 -0.64 -0.03 1.32", "C3 -1.54 1.46 1.52", "O4 -1.72 -1.14 1.34", "O5 0.23 -0.23 2.42", "Ru6 -0.14 0.02 -2.17", "H -2.28 1.54 0.71", "H -0.83 2.28 1.45", "H -2.03 1.43 2.49", "H -2.19 -1.29 0.44", "O -2.80 -1.53 -0.92", "Ru -0.13 -1.56 -4.20", "Ru 1.24 0.81 -4.20", "Ru -1.50 0.81 -4.21", "O -0.13 3.12 -0.98", "Ru -1.40 -2.38 -2.13", "Ru -2.84 0.11 -2.13", "Ru 1.14 -2.37 -2.12", "Ru -1.56 2.32 -2.13", "Ru 2.58 0.11 -2.12", "Ru 1.31 2.32 -2.12", "O 2.57 -1.54 -1.00", "Ru -4.09 2.31 -2.11", "Ru -4.25 -2.36 -2.11"]}, "run_times": ["the ground state of a slab in VASP, in PBEsol and then RPBE and then r²SCAN (77 atoms): 2,265 s on 16 vCPUs (AMD EPYC).", "a core hole of a slab in VASP, in PBEsol and then RPBE and then r²SCAN, 6 runs (77 atoms): 1,056 to 2,065 s each on 16 vCPUs (AMD EPYC, Intel Xeon)."]}